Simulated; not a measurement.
{"formula": "AuI", "space_group": "P4_2/ncm", "property": "relaxed structure and ground state", "method": {"name": "PBEsol", "program": "dft", "in_general": "The crystal is relaxed with density functional theory in a plane-wave PAW code, using PBEsol, a GGA functional, with spin. DFT starts from a learned potential's guess (PET-MAD or PET-OMat) where that lies near the starting structure, and from the starting structure too where the guess goes far. A few collinear magnetic orders are tried wherever a moment survives, and the relaxation keeps the starting symmetry unless such an order lowers it. All this is at 0 K, for perfectly ordered crystals, without zero-point energy, spin–orbit coupling, a Hubbard U or long-range dispersion forces.", "caveats": ["Spin–orbit coupling, which is left out, may narrow this gap. In our tests on 207 iodides, pooled over methods from PBE and r²SCAN to hybrids and G₀W₀, it took 0.2 eV off the gap in the median, and up to 0.5."]}, "values": {"volume_Å3_per_atom": 31.34, "density_g_per_cm3": 8.58, "formation_energy_eV_per_atom": 0.013, "band_gap_eV": 1.2, "least_direct_gap_eV": 1.57, "magnetic_order": "none"}, "structure": {"origin_choice": 2, "cell": {"a": 4.205, "c": 14.177}, "sites": [["Au", "4c", 0, 0, 0.5], ["I", "4e", 0.25, 0.25, 0.1523]], "relaxed_in": "PBEsol", "starting_structure": "a measured one from the Crystallography Open Database", "before_relaxation": {"space_group": "P4_2/ncm", "origin_choice": 2, "cell": {"a": 4.35, "c": 13.73}, "sites": [["Au", "4c", 0, 0, 0.5], ["I", "4e", 0.25, 0.25, 0.153]]}}, "measured": ["Measured at an unlisted temperature: a = 4.350 Å and c = 13.730 Å (Wyckoff, Crystal Structures, volume 1, 1963; COD 9008986). The relaxed volume is 3.5% smaller. In the measured cell, the relaxed fractional coordinates put every atom within 0.01 Å of its measured place."], "notes_on_the_results": {"notes": ["Relaxed AuI: space group P4_2/ncm, 8 atoms in the primitive cell, 31.34 Å³ per atom, 8.58 g/cm³", "Neighbours: Au has 2 I at 2.62 Å (180° apart) and 4 Au at 2.97 Å. I has 2 Au at 2.62 Å (69° apart).", "The strongest bonds, judged by their lengths, form layers, and the shortest contact between those is I–I at 4.06 Å.", "Formation energy: 0.013 eV per atom, from fcc Au (space group Fm-3m) and solid I₂ (space group Cmce).", "Magnetism: no moments survive from a start with parallel spins.", "Band gap (PBEsol): 1.20 eV, indirect, from Γ to a point near k = (0.45, 0, 0). The least direct gap is 1.57 eV, at Γ. Spin–orbit coupling, which is left out, may narrow this gap. In our tests on 207 iodides, pooled over methods from PBE and r²SCAN to hybrids and G₀W₀, it took 0.2 eV off the gap in the median, and up to 0.5. Here k is in the reciprocal axes of the conventional cell."]}, "run_times": {"this_calculation": ["PBEsol single point (8 atoms, 32 k-points, spin-polarised): 12 s on 4 vCPUs (AMD EPYC).", "PBEsol relaxation, 2 runs (8 atoms): 12 s (32 k-points, 8 steps) and 17 s (243 k-points, 4 steps) on 4 vCPUs (AMD EPYC).", "PBEsol single point with band energies, 3 runs (8 atoms, 36 k-points): from 6 s (bands at 7 k-points) to 10 s (bands at 43 k-points) on 4 vCPUs (AMD EPYC), summing to 25 s.", "Together these used 4.4 vCPU-minutes."]}}